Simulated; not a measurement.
{"formula": "LiCrGe2O6", "space_group": "P2_1/c", "property": "the elastic constants, and the bulk, shear and Young's moduli", "method": {"name": "small strains, starting from the crystal as relaxed in r²SCAN+D3", "program": "our DFT code", "run_in": "r²SCAN+D3", "as_run": ["Our DFT code strained the relaxed crystal, in r²SCAN+D3."], "in_general": "The cell is strained slightly along each independent direction, its atoms are relaxed, and the elastic constants are read from the stresses, in the ground state's own method and magnetic order. The moduli are Hill's means for a dense polycrystal at 0 K. They say how a perfect crystal gives at first, and nothing of when it yields or breaks. Our DFT code, VASP or ABINIT gives the forces and stresses, and our own scripts fit the constants to them. Outside our DFT code they also relax the atoms, and they correct VASP's stress for its cutoff."}, "notes": ["Our DFT code strained the relaxed crystal, in r²SCAN+D3."], "values": {"bulk_modulus_in_GPa": 114, "shear_modulus_in_GPa": 65, "Young's_modulus_in_GPa": 163}, "structure": {"cell": {"a": 9.512, "b": 8.69, "c": 5.311, "beta": 103.02}, "sites": [["Li", "4e", 0.2425, 0.0109, 0.4576], ["Cr", "4e", 0.2483, 0.6602, 0.457], ["Ge", "4e", 0.0557, 0.1585, 0.8281], ["Ge", "4e", 0.4528, 0.1552, 0.2297], ["O", "4e", 0.1138, 0.1844, 0.1651], ["O", "4e", 0.133, 0.5053, 0.2401], ["O", "4e", 0.1351, 0.6675, 0.7375], ["O", "4e", 0.3575, 0.6657, 0.1791], ["O", "4e", 0.3815, 0.206, 0.4973], ["O", "4e", 0.3851, 0.5268, 0.6688]], "relaxed_in": "r²SCAN+D3", "starting_structure": "a measured one from the Crystallography Open Database"}, "notes_on_the_results": {"notes": ["Elastic constants in GPa (atoms relaxed under strains of about 1%, x along a and y in the plane of a and b): C₁₁ = 210, C₁₂ = 88.1, C₁₃ = 73.9, C₂₂ = 186, C₂₃ = 65.5, C₃₃ = 181, C₄₄ = 63.7, C₅₅ = 73.3, C₆₆ = 72.5, C₁₅ = 8.5, C₂₅ = 3.2, C₃₅ = −7.2, C₄₆ = 4.3.", "A polycrystal, by Hill's mean: bulk modulus 114 GPa, shear modulus 64.6 GPa, Young's modulus 163 GPa, Poisson's ratio 0.26."]}, "run_times": {"this_calculation": ["Our DFT code, r²SCAN+D3 relaxation in a fixed cell for the elastic constants, 9 runs (40 atoms, 54 k-points, spin-polarised): from 75 s (2 steps) to 4.0 min (5 steps) on 16 vCPUs, summing to 25 min."]}}